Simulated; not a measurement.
{"formula": "C26H24Cl6N2O2Pt", "space_group": "P-1", "property": "Bader charges", "method": {"name": "r²SCAN+rVV10, with Bader's analysis of the density", "program": "our DFT code", "known_error": "In our tests on over 100 crystals, our DFT code's and VASP's mean charges of an element differed by 0.01 e in the median, and by about 0.3 e at most, in perchlorates, where our DFT code's match a calculation with all the electrons."}, "notes": ["Sites are numbered by element in the order of the structure's list, and are given only where an element's atoms differ by 0.05 e or more.", "A Bader charge is not an oxidation state: in a salt it's usually smaller, and in an alloy it also counts how the atoms share the space.", "Our own script averages the atoms' charges, and gives any maximum of the density on a bond between two like atoms of a non-metal or metalloid to those atoms.", "The values leave out spin–orbit coupling.", "The remaining notes are on the crystal's structure and ground state.", "In a crystal of molecules, the gap in r²SCAN+rVV10 was typically 35 to 45% narrower than by G₀W₀ in our tests."], "values": {"mean_charges_e": {"N": -1.37, "H": 0.22, "Pt": 1.09, "C": 0.06, "O": -1.23, "Cl": -0.46}, "charges_of_unlike_sites_e": {"H1": 0.11, "H2": 0.08, "H3": 0.1, "H4": 0.1, "H5": 0.13, "H6": 0.08, "H7": 0.16, "H8": 0.61, "H9": 0.54, "H10": 0.06, "H11": 0.09, "H12": 0.61, "C1": -0.03, "C2": -0.04, "C3": -0.02, "C4": 0.02, "C5": -0.04, "C6": -0.02, "C7": 0.03, "C8": 0.47, "C9": -0.04, "C10": 0.0, "C11": 0.5, "C12": -0.03, "C13": -0.03}, "mean_basin_volumes_Å3": {"N": 13.5, "H": 5.0, "Pt": 14.3, "C": 10.2, "O": 19.1, "Cl": 30.0}}, "structure": {"cell": {"a": 7.064, "b": 9.326, "c": 10.74, "alpha": 77.29, "beta": 73.89, "gamma": 79.16}, "sites": [["N", "2i", 0.3544, 0.5149, 0.2707], ["H", "2i", 0.1087, 0.2699, 0.6836], ["H", "2i", 0.1282, 0.4781, 0.7838], ["H", "2i", 0.1414, 0.1697, 0.4829], ["H", "2i", 0.1848, 0.7326, 0.7631], ["H", "2i", 0.2487, 0.1937, 0.2371], ["H", "2i", 0.2859, 0.9655, 0.6273], ["H", "2i", 0.3919, 0.4228, 0.1062], ["H", "2i", 0.3349, 0.2608, 0.9409], ["H", "2i", 0.4153, 0.6055, 0.2071], ["H", "2i", 0.4132, 0.9853, 0.3824], ["H", "2i", 0.4273, 0.7781, 0.2778], ["H", "2i", 0.4606, 0.7967, 0.0281], ["Pt", "1a", 0, 0, 0], ["C", "2i", 0.1634, 0.3703, 0.6228], ["C", "2i", 0.1745, 0.4854, 0.6777], ["C", "2i", 0.2048, 0.2667, 0.4218], ["C", "2i", 0.2218, 0.3802, 0.4831], ["C", "2i", 0.2379, 0.7412, 0.6571], ["C", "2i", 0.2415, 0.6193, 0.599], ["C", "2i", 0.2635, 0.2792, 0.2864], ["C", "2i", 0.2968, 0.5095, 0.4031], ["C", "2i", 0.2954, 0.8722, 0.5801], ["C", "2i", 0.3069, 0.6325, 0.4595], ["C", "2i", 0.3406, 0.4061, 0.2125], ["C", "2i", 0.3646, 0.8835, 0.4433], ["C", "2i", 0.3723, 0.7653, 0.3836], ["O", "2i", 0.4607, 0.2924, 0.9364], ["Cl", "2i", 0.0093, 0.7443, 0.0186], ["Cl", "2i", 0.1076, 0.9578, 0.1931], ["Cl", "2i", 0.3314, 0.9826, 0.8797]], "relaxed_in": "r²SCAN+rVV10", "starting_structure": "a measured one from the Crystallography Open Database"}, "ground_state": {"method": "r²SCAN+rVV10", "program": "our DFT code", "energy_above_hull_meV_per_atom": 146, "magnetic_order": "none"}, "run_times": {"this_property": ["Our DFT code, r²SCAN+rVV10 single point with Bader charges (61 atoms, 60 k-points): 49 s on 16 vCPUs (Intel Xeon)."]}}